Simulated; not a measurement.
{"formula": "SrNbF6", "space_group": "R-3m", "property": "orbital make-up of the electronic states", "method": {"name": "r²SCAN, with Löwdin's projections of the states", "program": "our DFT code", "known_error": "In our tests on 61 crystals, our DFT code and VASP agreed within 0.05 eV on a centre and 1 point on a share nine times in ten, but another choice of orbitals often changes a share by 10 to 60% of itself, and typically moves a centre by 0.1 eV, or by 0.3 for an early metal's d and 0.7 for a metal's p."}, "notes": ["Our DFT code projects the states on free atoms' orbitals, made orthogonal by Löwdin's method, and our own script averages over energy, so counts and shares are approximate.", "A shell's centre is the mean energy of the middle 80% of its filled states, over all its element's atoms, and its marks are the means around their 10% and 90% points. Its count includes its share of the bonds, so a formally empty shell has one too.", "What a shell has below the lowest energy that is counted, as in the 2s bands of N, O and F, is left out, so its count can be short.", "Energies are from the valence-band top, and states are counted down to −12 eV. A shell may have gaps between its marks, so its centre is a mean and needn't be a level. Weight in a distant band can pull a mark far out, and the centre too.", "The shares of the highest filled and the lowest empty state are means over any states that are degenerate with them. Those within 0.3 eV can differ, since a flatter band nearby can outweigh that state.", "The rest of the states lies in shells that aren't named, such as most elements' outer s, or in no orbital, as between the atoms. Most metals' empty p shells aren't projected on, so their neighbours' counts and shares take in part of that weight.", "The empty d shell of Sr is projected on for the shares, and not for the counts.", "The d shell of Sr is wide enough to take in part of the neighbours' states, so its weight in the filled states can be too high.", "The remaining notes are on the crystal's structure and ground state.", "r²SCAN can choose the wrong magnetic order, or give one to a crystal that really has none."], "caution": "The crystal's structure or ground state is in some doubt; see the notes after the results.", "structure": {"cell": {"a": 6.337, "c": 14.621}, "sites": [["Sr", "3a", 0, 0, 0], ["Nb", "3b", 0, 0, 0.5], ["F", "18h", 0.1524, 0.8476, 0.5728]], "relaxed_in": "r²SCAN", "starting_structure": "a calculated one, made by putting other elements into a structure from the Materials Project or the Crystallography Open Database and relaxing it with the learned potential PET-OMat"}, "values": {"filled_shells": {"Nb 4d": {"electrons_per_atom": 2.5, "centre_eV": -5.78, "lower_mark_eV": -8.4, "upper_mark_eV": 0.0}, "F 2p": {"electrons_per_atom": 5.6, "centre_eV": -6.59, "lower_mark_eV": -8.0, "upper_mark_eV": -5.7}}, "shares_within_0.3_eV_of_the_valence_band_top_percent": {"Nb 4d": 75, "F 2p": 19, "Sr 4d": 2, "the rest": 5}, "shares_within_0.3_eV_of_the_conduction_band_bottom_percent": {"Nb 4d": 77, "F 2p": 17, "Sr 4d": 2, "the rest": 4}, "shares_of_the_highest_filled_state_percent": {"Nb 4d": 75, "F 2p": 20, "Sr 4d": 1, "the rest": 4}, "shares_of_the_lowest_empty_state_percent": {"Nb 4d": 76, "F 2p": 14, "Sr 4d": 7, "the rest": 3}, "other_spins_edge_below_the_valence_band_top_eV": 5.55, "other_spins_edge_above_the_conduction_band_bottom_eV": 0.45, "top_and_bottom_have_opposite_spins": false}, "ground_state": {"method": "r²SCAN", "program": "our DFT code", "energy_above_hull_meV_per_atom": 62, "magnetic_order": "ferromagnetic", "kind_of_order_is_decided_in_this_method": false}, "notes_on_the_results": {"notes": ["The remaining notes are on the crystal's structure and ground state.", "The crystal's relaxation began in space group R-3 with 8 atoms in the primitive cell, and ended within 0.03 Å of the higher symmetry of space group R-3m.", "The magnetic order is undecided, since the lowest states are too close to rank with confidence.", "The gap depends on the order: in r²SCAN and on the same k-points, another state, with opposed spins and no net moment, has a gap that is 0.07 eV wider.", "Without a U, the gap in r²SCAN of a compound with moments on an open d shell can be several times too narrow."]}, "run_times": {"this_property": ["Our DFT code, r²SCAN single point with density of states, 2 runs (8 atoms, 6×6×6 k-mesh, 11×11×11 k-mesh for the density of states, spin-polarised): 18 to 23 s each on 16 vCPUs (AMD EPYC).", "Of these, the runs added for the analysis of the shells (methods run: r²SCAN) used 4.8 vCPU-minutes.", "Of these, the runs added for the analysis of the band edges (methods run: r²SCAN) used 6.1 vCPU-minutes.", "A calculation may also rest on runs that weren't added for it."]}}